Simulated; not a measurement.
{"formula": "KAg3VTe4", "space_group": "R3m", "property": "relaxed structure and formation energy", "method": {"name": "r²SCAN+rVV10", "program": "dft"}, "notes": ["A learned potential took the relaxation's first steps, and DFT finished it. No distortion of lower symmetry was looked for, except any that an order of spins or orbitals brings, so the crystal may be unstable against one.", "The values with spin–orbit coupling rest on a further run, with no atom moved and the spins started along c. All the others leave it out.", "The hull is built from a list of measured and predicted phases of these elements, in the same method. Most of those were relaxed by a learned potential and then loosely by DFT, which in a few left the potential's cell as it was.", "In our tests the cohesive energies of 22 transition metals missed by 0.4 eV per atom on average, and a compound carries its elements' errors in proportion.", "The states at the Fermi level are averaged over about 0.1 eV.", "A label such as Te1 counts that element's sites, in the structure's order.", "The formation energy is relative to bcc K, fcc Ag, bcc V and trigonal Te.", "Our list of phases has no other structure of this formula, so none was compared.", "r²SCAN+rVV10 can give a metal moments that are too large, or that the real one lacks, and can choose the wrong order."], "caution": "Some of these results are doubtful; see the notes after them.", "structure": {"cell": {"a": 9.807, "c": 10.077}, "sites": [["K", "3a", 0, 0, 0], ["Ag", "9b", 0.1547, 0.8453, 0.4445], ["V", "3a", 0, 0, 0.6187], ["Te", "3a", 0, 0, 0.3567], ["Te", "9b", 0.1406, 0.8594, 0.7201]], "relaxed_in": "r²SCAN+rVV10", "before_relaxation": {"source": "a calculated one from the Open Quantum Materials Database", "space_group": "P-43m", "cell": {"a": 6.775}, "sites": [["K", "1a", 0, 0, 0], ["Ag", "3c", 0, 0.5, 0.5], ["V", "1b", 0.5, 0.5, 0.5], ["Te", "4e", 0.279, 0.279, 0.279]]}}, "values": {"formation_energy_eV_per_atom": -0.356, "energy_above_hull_meV_per_atom": 117, "cohesive_energy_eV_per_atom": 3.18, "band_gap_eV": 0.0, "states_at_fermi_level_per_eV_per_atom": 0.34, "unenhanced_sommerfeld_coefficient_mJ_per_K2_per_mol_of_atoms": 0.79, "density_g_per_cm3": 5.48, "volume_Å3_per_atom": 31.09, "magnetic_order": "ferromagnetic", "kind_of_order_is_decided_in_this_method": true, "net_moment_μB_per_formula_unit": 1.0, "formation_energy_with_spin_orbit_eV_per_atom": -0.35, "band_gap_with_spin_orbit_eV": 0.0, "states_at_fermi_level_with_spin_orbit_per_eV_per_atom": 0.34, "dimensions_of_bonding": 3, "is_polar": true, "nearest_neighbours_Å": {"V–Te": 2.6, "Ag–Te": 2.77, "K–Te": 3.32}, "neighbours": {"K": "7 Te (3 at 3.32, 1 at 3.59 and 3 at 3.70 Å)", "Ag": "4 Te (1 at 2.77, 1 at 2.79 and 2 at 2.83 Å) and 1 V at 3.16 Å [AgTe₄, with angles of 94, 104, 105 and 123°]", "V": "4 Te (3 at 2.60 and 1 at 2.64 Å) and 3 Ag at 3.16 Å [VTe₄ tetrahedron, angles 106 to 113°]", "Te1": "1 V at 2.64 Å, 3 Ag at 2.77 Å and 1 K at 3.59 Å", "Te2": "1 V at 2.60 Å, 3 Ag (1 at 2.79 and 2 at 2.83 Å) and 2 K at 3.32 and 3.70 Å"}, "shortest_distances_of_other_pairs_Å": {"K–Ag": 3.77, "K–V": 3.84}, "lowest_mixture_of_other_formulas": [{"formula": "KAg3Te2", "space_group": "C2/m", "share_of_atoms": 0.667, "formation_energy_eV_per_atom": -0.436, "structure_is_from": "the Materials Project"}, {"formula": "VTe2", "space_group": "Pa-3", "share_of_atoms": 0.333, "formation_energy_eV_per_atom": -0.547, "structure_is_by_analogy": true}], "energy_above_that_mixture_meV_per_atom": 117}, "notes_on_the_results": {"notes": ["The crystal's relaxation moved far from the starting structure.", "The crystal's relaxation began in space group P-43m with 9 atoms in the primitive cell, and didn't keep that symmetry.", "Through its 4 Te, Ag shares edges with 2 V, and corners with 8 Ag (Ag–Te–Ag 103 to 137°). Through its 4 Te, V shares edges with 6 Ag. That count leaves out K.", "The starting structure's symmetry leaves electrons in a partly filled degenerate level, so strains that split it were tried too, and led to this state."], "on_the_method": {"known_error": "On compounds with a large volume per atom in our tests, it missed measured formation enthalpies by 0.06 eV per atom and volumes by 1.7% on average. Its competing phases and elements may have used any of our builds. Put on one zero, their energies agreed within 0.13 meV per atom in nine of ten, but about one magnetic run in fifty ended in another state."}}, "run_times": {"relaxation_and_ground_state": ["The learned potential PET-OMat, first guess at the structure, which DFT may not use (9 atoms): 12 s on 4 vCPUs (AMD EPYC).", "r²SCAN+rVV10 single point, 10 runs (9 atoms): from 11 s (108 k-points, light settings) to 24 s (54 k-points, spin-polarised, light settings) on 4 vCPUs (Intel Xeon), summing to 3.2 min.", "r²SCAN+rVV10 single point, 10 runs (spin-polarised): from 15 s (9 atoms, 8×8×8 k-mesh) to 6.7 min (36 atoms, 128 k-points) on 16 vCPUs (Intel Xeon), summing to 13 min.", "r²SCAN+rVV10 relaxation, 5 runs (spin-polarised): from 17 s (9 atoms, 128 k-points, 4 steps) to 2.5 min (18 atoms, 75 k-points, 6 steps) on 16 vCPUs (Intel Xeon), summing to 5.2 min.", "r²SCAN+rVV10 single point, 2 runs (18 atoms, 4×4×4 k-mesh, spin-polarised, light settings): 19 to 22 s each on 16 vCPUs.", "r²SCAN+rVV10 single point with band energies, 3 runs (9 atoms, 320 k-points, spin-polarised): from 24 s (bands at 16 k-points) to 49 s (bands at 116 k-points) on 16 vCPUs (Intel Xeon), summing to 98 s.", "r²SCAN+rVV10 single point with density of states (9 atoms, 80 k-points, 640-point k-mesh for the density of states, spin-polarised): 19 s on 16 vCPUs (Intel Xeon).", "r²SCAN+rVV10+SOC single point with density of states (9 atoms, 80 k-points, 640-point k-mesh for the density of states): 65 s on 16 vCPUs (Intel Xeon).", "Together these used 6.0 vCPU-hours."]}}